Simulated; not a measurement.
{"formula": "CuInGeSe4", "space_group": "I-4", "property": "point defect", "of": {"defect": "Sb on Ge's site"}, "method": {"name": "HSE06 supercell at one k-point, with the atoms held where r²SCAN+rVV10 left them after a search in PBEsol, and corrected for its size", "program": "VASP 6.6.1, with our DFT code for the band gap and the permittivities, and pydefect 0.10.1 for the correction", "known_error": "Twenty donors' levels were 0.13 eV from measured ones on average, but the eight deeper than 0.1 eV were 0.3 off and the worst 1.2."}, "notes": ["Charges from +1 to −1 were calculated, in a supercell of 56 atoms whose images lie 11.5 Å apart. There, at one mean-value k-point, away from Γ, VASP relaxed ten defect structures with PBEsol, and then, with r²SCAN+rVV10, the best at each charge that the defect held. A relaxation stops, often at its first step in the second functional, once it is predicted to gain under 4 meV more in the first or 8 meV in the second, and that gain is counted. One that runs out of steps may have up to 50 meV left. The size correction (after Kumagai and Oba) uses a static permittivity of 10.7 to 11.8 by axis.", "Only the nearest neighbours are listed, so longer bonds may be left out.", "The remaining notes are on the crystal's structure and ground state.", "r²SCAN+rVV10 puts Cu's and Ag's filled d levels too high, so such a compound's gap is typically 0.6 to 1.1 eV too narrow, and can close."], "caution": "Some of these results are doubtful; see the notes after them.", "structure": {"cell": {"a": 5.744, "c": 10.655}, "sites": [["Cu", "2a", 0, 0, 0], ["In", "2b", 0, 0, 0.5], ["Ge", "2c", 0, 0.5, 0.25], ["Se", "8g", 0.2372, 0.232, 0.137]], "relaxed_in": "r²SCAN+rVV10", "starting_structure": "a calculated one from the Materials Project"}, "values": {"host_band_gap_eV": 1.74, "stable_charges": [1, 0, -1], "transition_levels": [{"charges": "+1/0", "above_valence_band_eV": 0.94, "below_conduction_band_eV": 0.79}, {"charges": "0/-1", "above_valence_band_eV": 0.99, "below_conduction_band_eV": 0.75}]}, "ground_state": {"method": "r²SCAN+rVV10", "program": "our DFT code", "energy_above_hull_meV_per_atom": 0, "magnetic_order": "none"}, "notes_on_the_results": {"notes": ["VASP then ran HSE06 on three of the defect's structures and on the perfect cell, with the atoms held. Those are the states that were stable in r²SCAN or might become so, and the hybrid hasn't tested any other charge. The valence-band top is the perfect cell's highest level, moved by r²SCAN's step from its k-point to the true top, and the gap of 1.7 eV is HSE06's by our DFT code.", "As the Fermi level rises through the gap, the defect's charge goes from +1 to 0, then −1. (+1/0) lies 0.94 eV above the valence-band top and 0.79 eV below the conduction-band bottom. (0/−1) lies 0.99 eV above the valence-band top and 0.75 eV below the conduction-band bottom.", "Counting from the valence-band top, the study from r²SCAN+rVV10's energies, in the same gap, has (+1/0) at 0.80 eV; (0/−1) at 0.90 eV.", "At a charge of +1, it has 4 Se at 2.55 Å, where Ge had 4 Se at 2.38 Å. At a charge of 0, with one unpaired electron and 63% of the atoms' spin on two Se and one Sb, it has 4 Se at 2.61 to 2.70 Å, where Ge had 4 Se at 2.38 Å. At a charge of −1, it has 4 Se at 2.65 to 2.81 Å, where Ge had 4 Se at 2.38 Å, and lies 0.4 Å off the site.", "The charge 0 is stable by only 0.03 eV, which is within this method's error, so it may not be stable at all.", "Another form of this crystal is 2 meV per atom lower, so this one may be unstable to a distortion that this supercell can't hold."]}, "run_times": {"this_property": ["Our DFT code, r²SCAN single point, 2 runs (7 atoms): 8 s (4×4×4 k-mesh) and 12 s (245 k-points) on 4 vCPUs (AMD EPYC).", "Our DFT code, r²SCAN single point with band energies, 3 runs (7 atoms): from 7 s (4×4×4 k-mesh, bands at 3 k-points) to 14 s (4×4×4 k-mesh, bands at 62 k-points) on 4 vCPUs (AMD EPYC), summing to 28 s.", "Our DFT code, HSE06 single point with band energies (7 atoms, 5×5×5 k-mesh, bands at 2 k-points): 84 s on 16 vCPUs (AMD EPYC).", "Our DFT code, r²SCAN DFPT Γ-point phonons, permittivity and Born charges with their ground state (7 atoms, 128 k-points, 9×9×9 k-mesh for the density and further k-points of its own for the field's response): 6.8 min on 4 vCPUs (Intel Xeon 6975P-C).", "pydefect, finite-size charge corrections, 11 runs: 2 to 3 s each on 4 vCPUs (AMD EPYC), summing to 26 s.", "Its runs, timed or not, include those on the perfect crystal, and the semilocal search for the defect's structures."]}}